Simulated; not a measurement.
{"step": "TiBr4* + Si* → TiBr3* + SiBr*", "covered_by": "Si*, 12 in the cell, or 8.8 a nm²", "face": "C54-TiSi₂(111)", "about": "Part of a network of reactions for the thermal atomic layer deposition of TiSi2 on itself. The slab was cut from the crystal at rev-vdW-DF2's lattice (a = 4.805, b = 8.267, c = 8.541 Å), and is 6.9 Å thick, with its lowest 42% of atoms held and Si outermost. In rev-vdW-DF2 it had the lowest surface energy of 26 endings of 9 low-index faces that aren't polar, each in its smallest cell, at chemical potentials midway between those of the film's equilibria with its two neighbouring solids. In rev-vdW-DF2's tests of this slab with Cl, CO and an adatom, a finer k-mesh than the energies' moved an energy of adsorption by up to 0.01 eV (1.1%), a wider cell (where the site was the same) by 0.006 eV (0.5%), and more held layers by 0.04 eV (3.5%), where the percentages are of those energies' mean size. The film is taken to be this form of the crystal, though it may grow in another, or be amorphous.", "method": "Plane-wave PAW DFT in our DFT code. rev-vdW-DF2 made the structures and vibrations, from starts that learned potentials proposed, and r²SCAN+rVV10, optB88-vdW and RPBE are single points on those structures. optB88-vdW is close kin to rev-vdW-DF2, so their agreement shows little. RPBE has no dispersion, so it binds large fragments too weakly, to the slab and to each other. A star marks what is adsorbed. Energies are electronic, with no zero-point energy unless they say so. PET-MAD ran with D3 dispersion. The slab is Ti24Si48, with its lowest 30 atoms held, in a cell of 1.36 nm² by 27.5 Å, with a dipole correction. Its k-mesh is 2×2 shifted for structures and 3×3 for energies, which are extrapolated from a Gaussian smearing of 0.2 eV. Each energy had a search for lower electronic states. rev-vdW-DF2's also tested for a magnet, and the other methods have spin only where it found one. In a bond or a structure the slab's atoms are marked (s) and the layer's (l), and z is from the slab's highest atom under the layer alone. Atoms count as bonded within 1.22 times the sum of their covalent radii plus 0.1 Å, and hollows of different stacking aren't told apart. Wavenumbers are with the slab held still, so by the reduced mass the stretch of a bond to one of its atoms is too low, by up to about half where that atom is much the lighter. The layer is held still too, so the stretch of a heavy atom's bond to one of its light atoms can be several times too low. The layer serves as the surface. Its atoms stay near their places in the lowest arrangement found in which all touch the slab, and none of the slab's moves by over about 1.8 Å. Each energy is taken against that layer alone. Whatever the equation names is added to the whole layer. Whether such a layer would form, or last at a process's temperature, isn't tested here. Each reactant and product is at its lowest found, in a cell of its own with the whole layer.", "the_layer_alone_in_rev-vdW-DF2": {"copies_by_their_bonds": {"Si to 4 Si and 2 Ti": 6, "Si to 2 Si and 1 Ti": 6}, "contacts_of_bonding_length_between_copies": {"Si–Si": 12}, "it_rebuilds_the_face": "It moves atoms of the slab by up to about 1.2 Å."}, "search": "The learned potential PET-MAD began 18 scans and 40 guesses with the bonds half made, and refined the lowest. DFT tried 2 of its lowest paths, and a lower one may exist. Moves between sites are taken to be faster than the step.", "known_errors": ["Against 15 barriers of small molecules on Ru, Rh, Ir and NiAl, derived from measurements (three are those of functionals that match molecular beams, one of them RPBE), the mean absolute error was 0.41 eV (46% of the mean size) in rev-vdW-DF2, 0.50 (55%) in r²SCAN+rVV10, 0.35 (39%) in optB88-vdW and 0.16 (18%) in RPBE. On average rev-vdW-DF2 put the 7 from the gas 0.56 eV (77%) too low, the 5 splittings on the surface 0.29 eV (31%) too low and the 3 recombinations 0.28 eV (22%) too high. In rev-vdW-DF2, 29 differences between them of over 0.2 eV (0.87 on average) were 58% off, and 86% had the right sign. So rev-vdW-DF2 missed our pass mark (0.2 eV and 25%, with differences under 50% off and 85% right in sign). RPBE met it. Trends between faces are barely tested. No measured case had a halogen, a precursor or a large ligand, or was on Mo or a silicide.", "In all 26 whole reactions that were checked against tabulated enthalpies (of metal halides, carbonyls and RuO₄), all four methods put the way from the gaseous precursor to the film too far uphill, by a mean 1.6 to 1.9 eV a molecule (47% to 57% of the mean size). Their spread doesn't show this error, and how it's shared among the steps is unknown.", "That check is of clean faces. Among spectators only two values were checked, water's binding among O on Ru and CO's barrier to burning among O on Rh (with 0.44 of a layer, against the measured 0.5), and the mean absolute error was 0.18 eV (20% of the mean size) in rev-vdW-DF2, 0.33 (37%) in r²SCAN+rVV10, 0.18 (21%) in optB88-vdW and 0.27 (30%) in RPBE. These are too few for a pass.", "A lower arrangement may exist. A fragment that is no step's reactant has seldom had such a start.", "Of 161 random states and tops on covered faces, a search twice as long from another seed found one lower by over 0.1 eV for 29 (18%), by 1.12 eV at most, and only a higher one for 25. It found one for 1 of the 2 that had none.", "In 14 random cases with no spin in the narrower cells, VASP's r²SCAN+rVV10 gave the saddles' heights over their two ends within 0.008 eV of this program's on average (1.0% of their mean size), and 0.04 eV at worst."], "outcome": "The top is a saddle that was converged on DFT's forces, with a negative curvature along its mode. DFT relaxations from its two sides gave the structures before and after it. Those could stop at 0.05 eV/Å, so either may be a shelf and no true minimum.", "top_above_the_reactants_eV": {"covered": {"r²SCAN+rVV10": 0.72, "optB88-vdW": 0.69, "RPBE": 1.06}, "clean": {"r²SCAN+rVV10": 0.43, "optB88-vdW": 0.41, "RPBE": 0.23}}, "rise_of_the_top_from_the_clean_face_eV": {"r²SCAN+rVV10": 1.04, "optB88-vdW": 0.9, "RPBE": 1.06, "signs": "agree"}, "rates": {"about": "By transition-state theory, at kT/h over the highest in free energy of the top and the two sides, with no tunnelling, diffusion or count of equivalent paths. Where two fragments meet, a constant is per site, and is to be multiplied by both coverages. The adsorbate's atoms vibrate harmonically on a rigid slab, with imaginary modes and those under 50 cm⁻¹ raised to that, which understates the entropy of what is loosely bound. They leave out the layer's own vibrations and the entropy of its arrangements. The products apart have no energy here, so no rise to them is counted.", "°C": [200, 300, 400], "forward": {"rev-vdW-DF2_zero_point_change_to_the_top_eV": -0.01, "rev-vdW-DF2_prefactor_over_the_top_at_300_°C_per_s": "1.8e+12", "log10_rate_constant_per_s": {"rev-vdW-DF2": [5.4, 6.6, 7.5], "r²SCAN+rVV10": [4.7, 6.0, 7.0], "optB88-vdW": [5.0, 6.3, 7.2], "RPBE": [1.1, 3.0, 4.4], "range": [4.3, 3.6, 3.1], "range_without_RPBE": [0.7, 0.6, 0.5]}}}, "in_rev-vdW-DF2": {"apart": {"TiBr4*": "Ti to 1 Si", "Si*": "Si to 4 Si and 1 Ti"}, "along_the_path": {"before": {"eV_against_the_top_on_the_structures_mesh": -0.57, "parting_Ti1–Br3_Å": 2.34, "forming_Br3–Si6_Å": 4.91, "bonded": "Ti to 1 Si; Si to 4 Si and 1 Ti"}, "top": {"eV_against_the_top_on_the_structures_mesh": 0.0, "parting_Ti1–Br3_Å": 2.66, "forming_Br3–Si6_Å": 2.79, "bonded": "Ti to 2 Si; Si to 4 Si and 1 Ti"}, "after": {"eV_against_the_top_on_the_structures_mesh": -0.92, "parting_Ti1–Br3_Å": 4.84, "forming_Br3–Si6_Å": 2.26, "bonded": "Ti to 2 Si; Si to 4 Si and 1 Ti"}}, "at_the_top": {"bonds_to_the_slab_Å": {"Ti1–Si(l)": [2.53, 2.86], "Si6–Si(l)": [2.45, 2.77], "Si6–Si(s)": [2.52, 2.68], "Si6–Ti(s)": [2.81]}, "own_bonds_Å": {"Ti1–Br2": 2.47, "Ti1–Br3": 2.66, "Ti1–Br4": 2.47, "Ti1–Br5": 2.42, "Br3–Si6": 2.79}, "bader_charge_e": -0.24, "bader_charges_e": {"Ti1": 1.6, "Br2": -0.52, "Br3": -0.47, "Br4": -0.53, "Br5": -0.53, "Si6": 0.21}, "work_function_eV": {"the_layer_alone": 5.03, "with_it": 5.54}, "wavenumbers_cm-1": "61i 23 26 30 45 60 61 91 99 101 117 132 169 175 205 229 284 300", "structure_Å": "Ti1 0.00 0.00 3.14; Br2 -2.47 -0.04 3.21; Br3 0.02 -2.59 3.74; Br4 2.46 -0.20 3.11; Br5 0.07 2.25 4.04; Si6 0.59 -3.75 1.27; Si(l) 0.60 1.20 0.61; Si(l) -0.51 -1.22 0.98; Ti(s) -0.29 -2.75 -1.21; Si(s) 1.78 -4.19 -1.09; Si(s) -1.20 -5.02 0.03; Si(l) 2.67 -5.03 1.09"}}, "notes": ["The equation's Si* is a further atom on the whole layer, which is often bound more weakly than the layer's own, and its coverage isn't the layer's. Handing the same piece to the layer's own atoms is another step, the plain splitting."], "doubts": ["Some of these results are doubtful; see the notes after them."], "notes_on_the_results": {"doubts": ["In rev-vdW-DF2 1 of 5 starts of TiBr4* on the clean face didn't stay as they were. The lowest of those became TiBr3* + Br*, 0.01 eV below the given state, which may be short-lived.", "Si* on the clean face moves an atom of the slab by 0.77 Å, so it doesn't simply lie on the face as that was cut."]}, "run_times": ["a search for a fragment's layers with the learned potential PET-MAD (102 atoms): 2,171 s on 16 vCPUs (AMD EPYC).", "anneals by molecular dynamics, and relaxations with a learned potential, and not DFT (84 atoms): 143 s on one shared H100.", "relaxations with a learned potential, and not DFT (84 atoms): 1 s on one shared H100.", "rev-vdW-DF2 relaxation of a slab in our DFT code, 3 runs (84 atoms): 55 to 68 s each on 16 vCPUs (AMD EPYC).", "rev-vdW-DF2 single point on a slab in our DFT code, with a search for lower electronic states, 4 runs (84 to 90 atoms): 19 to 460 s each on 16 vCPUs (AMD EPYC, Intel Xeon).", "a search for a fragment's poses with the learned potential PET-MAD (89 atoms): 663 s on 16 vCPUs (AMD EPYC).", "a search for a step's saddles with the learned potential PET-MAD (90 atoms): 1,577 s on 16 vCPUs (Intel Xeon).", "rev-vdW-DF2 search for a saddle and its ends in our DFT code, with the learned potential PET-MAD choosing the steps, 2 runs (90 atoms): 1,371 to 6,181 s each on 16 vCPUs (Intel Xeon).", "r²SCAN+rVV10 single point on a slab in our DFT code, with a search for lower electronic states, 2 runs (84 to 90 atoms): 252 to 267 s each on 16 vCPUs (Intel Xeon).", "optB88-vdW single point on a slab in our DFT code, with a search for lower electronic states, 2 runs (84 to 90 atoms): 48 to 150 s each on 16 vCPUs (AMD EPYC, Intel Xeon).", "RPBE single point on a slab in our DFT code, with a search for lower electronic states, 2 runs (84 to 90 atoms): 47 to 72 s each on 16 vCPUs (Intel Xeon).", "rev-vdW-DF2 relaxation of a held top in our DFT code, with the learned potential PET-MAD choosing the steps (90 atoms): 92 s on 16 vCPUs (AMD EPYC).", "rev-vdW-DF2 force constants of an adsorbate by finite differences in our DFT code (90 atoms): 2,156 s on 16 vCPUs (Intel Xeon)."]}